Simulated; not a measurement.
{"formula": "Cu5InSi", "space_group": "P4/mmm", "property": "optical response and colour of a metal", "method": {"name": "r²SCAN", "program": "dft", "known_error": "In our tests on 21 metals, its reflectance near 633 nm missed the measured one by 4 percentage points in the median, but by 19 to 28 in copper, TiN and AuAl₂, and in an earlier test by 38 in VN."}, "notes": ["The spectrum is that of independent particles, without local fields or spin–orbit coupling. The free electrons' damping isn't calculated, but taken as 0.1 eV. The transitions between bands are smeared by 0.1 eV, and their lifetimes, which would smooth peaks and dips, are left out.", "A reflectance is a flat surface's at normal incidence, and the colour is that of its mirror reflection in daylight. They and ε are means over polarisations. The film is free-standing and has that mean ε, and the sunlight is AM1.5G. The sphere is far smaller than the wavelength, and a value for a range is a mean over photon energy. The dip is the lowest clear local minimum from 390 to 750 nm, and its place is only rough.", "r²SCAN puts the filled d bands of Cu too high, so any transitions from them begin too low, in a true metal by some tenths of an eV.", "The lowest plasmon is taken as the first energy at which ε₁ rises through zero with an ε₂ under 2, or under 5 if that zero is sharp. The strongest peak of energy loss can lie far higher. Over 8 eV ε₁ often grazes zero, so the plasmon can be many eV wide, and another zero could have counted. Its energy hasn't been tested against measurement."], "structure": {"cell": {"a": 3.945, "c": 6.192}, "sites": [["Cu", "1a", 0, 0, 0], ["Cu", "4i", 0, 0.5, 0.2919], ["In", "1c", 0.5, 0.5, 0], ["Si", "1b", 0, 0, 0.5]], "relaxed_in": "r²SCAN", "starting_structure": "a calculated one from the Alexandria database"}, "values": {"unscreened_plasma_energy_of_free_electrons_eV": 7.81, "least_unscreened_plasma_energy_over_polarisations_eV": 7.16, "polarisation_of_plasmon_and_onset": "across c", "lowest_plasmon_eV": 14.33, "interband_onset_eV": null, "reflectance_percent": {"450 nm": 53, "550 nm": 53, "633 nm": 74, "650 nm": 75}, "permittivity_at_633_nm": {"ε1": -9.7, "ε2": 8.1}, "dip_in_reflectance": {"wavelength_nm": 510, "reflectance_percent": 46}, "interband_ε2": {"0.5 eV": 48, "0.75 eV": 26, "1 eV": 12, "1.25 eV": 9.8, "1.5 eV": 7.9, "2 eV": 7.2, "3 eV": 10, "5 eV": 6.1}, "plasmonic_quality_−ε1/ε2_at_633_nm": 1.2, "colour_CIELAB": {"L*": 80, "a*": 14, "b*": 6, "C*": 15}, "sunlight_absorbed_by_an_opaque_piece_percent": 26, "daylight_through_a_10_nm_film_percent": 42, "width_of_hyperbolic_range_eV": 0.0, "absorption_of_a_small_sphere_in_water_um2_per_um3": {"400 to 700 nm": 24, "700 to 1350 nm": 3.1}, "mean_interband_ε2_from_800_to_2500_nm": 18}, "ground_state": {"method": "r²SCAN", "program": "dft", "energy_above_hull_meV_per_atom": 95, "magnetic_order": "none"}, "notes_on_the_results": {"notes": ["The free electrons' plasma energy is 7.81 eV (8.1 across c and 7.2 along c). The plasmon is given for light polarised across c, where the crystal conducts best. That polarisation's ε₁ first rises through zero at 3.35 eV, but with an ε₂ of 8.6 that is too damped to count as a plasmon. The lowest zero that is sharp, or has little loss, is the plasmon at 14.33 eV.", "Up to 8 eV, the mean ε₂ of the transitions between bands has a local peak of 12 at 2.6 eV. For light polarised across c, the ε₂ of the transitions between bands is already over 1 at 0.3 eV, the lowest energy that is looked at, so no onset is given. A clear window, in which it stays under 1 just above the plasmon, is looked for only where the plasmon lies under 5 eV.", "At 633 nm, by axis, ε is −12 + 4.6i across c and −5.9 + 15i along c. Depending on the polarisation, it reflects 82% across c and 58% along c, a contrast of 24 points.", "Between 0.5 and 5 eV, a small sphere of it in water absorbs with its most prominent peak at 2.24 eV, where its cross-section for each volume is 33 μm² per μm³ and ε is −4.4 + 5.8i for the polarisation that absorbs most. By 5 eV that cross-section has risen further, to 85. The sphere's plasmon needs ε₁ near −3.5 and a small ε₂.", "From 3.36 eV to 3.50 eV, ε₁ is negative for one polarisation and positive for another. But to count as hyperbolic it has to be larger in size than ε₂ in both, and no such range is 0.05 eV wide. Within that stretch it comes nearest at 3.44 eV, where ε is 0.27 + 9.5i across c and −4.6 + 12i along c."]}, "run_times": {"this_property": ["r²SCAN single point with independent-particle optics (7 atoms, 640 k-points, 320-point k-mesh for the optics, 89 bands, k·p interpolation between the k-points): 1.9 min on 4 vCPUs (Intel Xeon)."]}}